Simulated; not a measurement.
{"material": "amorphous Mg₀.₆B₀.₄O₁.₂ on GaN", "family": "amorphous insulators on GaN and silicon carbide", "design": {"channel": "GaN", "host": "Mg", "guest": "B", "share": 0.4, "nitrogen": 0}, "what": "one cell of amorphous Mg₀.₆B₀.₄O₁.₂", "formula": "Mg36B24O72", "method": "Quenched from the melt with the learned potential PET-MAD, which also gave the vibrations, and relaxed with its cell in r²SCAN (our DFT code). The gap with vibrations is from one snapshot, so its difference from the gap at rest is noisy. A gap is at Γ. It passes over one filled level for every 20 anions, and up to as many empty ones that are spread over fewer than ten atoms. The optical permittivity is from r²SCAN in VASP.", "check_against_measurements": {"summary": "Barriers for holes were compared with 18 photoemission values from three groups, mostly of simple oxides on GaN. A change of insulator within one group's values was 0.63 eV off, against 1.03 eV for predicting no change, but among the metal oxides alone it was hardly better than predicting no change. Barriers for electrons failed the same check (1.6 eV off, no better than no change), and oxynitrides, the interface's own dipole and the other properties are unchecked.", "properties": {"barrier for holes": {"bar": "missed, with an error in a change of 0.63 eV, where 0.5 was allowed and predicting no change gives 1.03", "least_change_taken_as_resolved": "0.65 eV"}}, "failed": {"barrier for electrons": "an error in a change of 1.63 eV, against a bar of 0.50 and 1.60 for predicting no change"}}, "known_limit": "Against 12 measured cases on GaN and SiC, ten of this method's conduction edges were within about 0.8 eV, as often high as low. MgO's was about 3 eV too low, and that of an oxide of Al and Ti 1.5 eV too high. So a change in the barrier for electrons between insulators was no better than predicting none.", "caveats": ["By our own rule, a cell is partly crystallised if its cations' strongest Bragg peak is over half a perfect crystal's. Glassy ones have 0.15 to 0.4 of it, and some lie between.", "The hybrid's gaps of these glasses can miss those of real films by about 2 eV either way. Silica's is 9.9 eV against a measured 8.9 (Afanas'ev and Stesmans, 2000), and MgO's barriers on GaN are 2.3 eV for holes and 0.1 for electrons, against a measured 1.2 and 2.8 (Supardan and colleagues, 2019)."], "quench_ps": 15.0, "partly_crystallised": false, "density_g_cm3": 2.555, "optical_permittivity_zz": 2.504, "gap_ev": {"r2scan": 4.345, "hse06": 5.446, "dielectric_dependent_pbe0": 7.673, "dielectric_dependent_pbe0_with_vibrations": 7.541}, "cations": {"B": {"anions_around": 3.042, "median_bond_angstrom": 1.375}, "Mg": {"anions_around": 4.944, "median_bond_angstrom": 2.047}}, "largest_force_left_ev_angstrom": 0.051, "structure_from_learned_potential": {"lattice_angstrom": [[11.464, 0.0, 0.0], [0.0, 11.464, 0.0], [0.0, 0.0, 11.464]], "sites_fractional": [["Mg", 0.5641, 0.7977, 0.1374], ["O", 0.194, 0.1798, 0.5002], ["Mg", 0.9342, 0.4755, 0.4953], ["Mg", 0.9497, 0.7227, 0.9721], ["O", 0.3183, 0.4188, 0.4982], ["O", 0.644, 0.6657, 0.5587], ["B", 0.9435, 0.6896, 0.5215], ["O", 0.7843, 0.3493, 0.1109], ["O", 0.9882, 0.9055, 0.2808], ["O", 0.7183, 0.8861, 0.2061], ["Mg", 0.2816, 0.4404, 0.1504], ["Mg", 0.5537, 0.5025, 0.7808], ["B", 0.7554, 0.6421, 0.0776], ["O", 0.1672, 0.0035, 0.6103], ["O", 0.1002, 0.7897, 0.8139], ["O", 0.4737, 0.678, 0.029], ["Mg", 0.6602, 0.8698, 0.5538], ["B", 0.6492, 0.7449, 0.9089], ["O", 0.7216, 0.4659, 0.7109], ["O", 0.4475, 0.0592, 0.2503], ["Mg", 0.0759, 0.861, 0.662], ["Mg", 0.3092, 0.1334, 0.7878], ["Mg", 0.7495, 0.6582, 0.7043], ["O", 0.5581, 0.4849, 0.3753], ["Mg", 0.3651, 0.1438, 0.4823], ["Mg", 0.711, 0.6013, 0.414], ["B", 0.8503, 0.8443, 0.7555], ["O", 0.1917, 0.9178, 0.2719], ["O", 0.5632, 0.1368, 0.0963], ["O", 0.4145, 0.5349, 0.8958], ["Mg", 0.5331, 0.4996, 0.0257], ["Mg", 0.3093, 0.6678, 0.6901], ["O", 0.6928, 0.539, 0.092], ["O", 0.082, 0.0153, 0.4247], ["Mg", 0.4095, 0.8271, 0.4445], ["O", 0.3079, 0.3268, 0.7252], ["O", 0.3397, 0.9723, 0.4991], ["O", 0.916, 0.9471, 0.7658], ["O", 0.8858, 0.1138, 0.1258], ["Mg", 0.0342, 0.9485, 0.8929], ["O", 0.7576, 0.452, 0.5018], ["O", 0.0599, 0.3296, 0.7361], ["O", 0.0258, 0.5705, 0.9262], ["O", 0.5035, 0.3763, 0.6637], ["O", 0.8744, 0.2755, 0.8089], ["Mg", 0.0444, 0.6253, 0.7641], ["B", 0.9423, 0.3252, 0.7255], ["Mg", 0.8377, 0.1026, 0.8181], ["O", 0.9739, 0.107, 0.9314], ["O", 0.6502, 0.7086, 0.2858], ["Mg", 0.9231, 0.5785, 0.2559], ["B", 0.4202, 0.6527, 0.9272], ["B", 0.5092, 0.0446, 0.1495], ["O", 0.0898, 0.4299, 0.4676], ["B", 0.0925, 0.9494, 0.3245], ["B", 0.2606, 0.9274, 0.5741], ["Mg", 0.4826, 0.6456, 0.3095], ["O", 0.3672, 0.7357, 0.8527], ["O", 0.6388, 0.6497, 0.8406], ["Mg", 0.4678, 0.492, 0.5338], ["O", 0.871, 0.7435, 0.8197], ["Mg", 0.9017, 0.924, 0.4355], ["O", 0.6934, 0.2038, 0.6542], ["O", 0.6787, 0.1367, 0.8778], ["O", 0.0283, 0.4457, 0.2679], ["B", 0.8148, 0.1708, 0.4207], ["B", 0.7526, 0.4505, 0.1585], ["O", 0.4222, 0.184, 0.6422], ["O", 0.8887, 0.3719, 0.6267], ["O", 0.9765, 0.8777, 0.0367], ["B", 0.3099, 0.3611, 0.3971], ["B", 0.6712, 0.141, 0.5555], ["O", 0.7797, 0.483, 0.2706], ["B", 0.5202, 0.6887, 0.58], ["B", 0.4127, 0.3017, 0.6738], ["O", 0.2001, 0.0185, 0.8763], ["O", 0.5788, 0.342, 0.2297], ["O", 0.4457, 0.6636, 0.4733], ["O", 0.7025, 0.7346, 0.0218], ["O", 0.1947, 0.5467, 0.7233], ["O", 0.9043, 0.6363, 0.4173], ["Mg", 0.1844, 0.3997, 0.6169], ["Mg", 0.3458, 0.9247, 0.1967], ["O", 0.8671, 0.6514, 0.113], ["Mg", 0.662, 0.2536, 0.0229], ["O", 0.496, 0.9441, 0.0857], ["B", 0.2443, 0.0092, 0.9855], ["B", 0.9598, 0.1534, 0.043], ["O", 0.4494, 0.0238, 0.817], ["Mg", 0.1044, 0.8403, 0.1413], ["Mg", 0.4767, 0.8569, 0.7746], ["Mg", 0.9237, 0.2878, 0.2013], ["O", 0.2002, 0.4933, 0.0118], ["B", 0.5247, 0.4389, 0.269], ["O", 0.5036, 0.8147, 0.6069], ["O", 0.6159, 0.0365, 0.5675], ["B", 0.7773, 0.4263, 0.6162], ["B", 0.7077, 0.8168, 0.3017], ["O", 0.2423, 0.904, 0.0442], ["B", 0.1464, 0.0768, 0.5068], ["Mg", 0.8699, 0.9468, 0.1532], ["B", 0.1184, 0.5791, 0.0005], ["O", 0.7676, 0.8341, 0.6735], ["O", 0.2512, 0.8158, 0.6104], ["O", 0.3817, 0.2727, 0.3662], ["O", 0.9395, 0.6152, 0.6171], ["Mg", 0.4508, 0.2262, 0.2161], ["Mg", 0.269, 0.441, 0.8529], ["O", 0.8613, 0.0797, 0.4724], ["Mg", 0.7048, 0.3493, 0.3662], ["O", 0.134, 0.687, 0.0576], ["O", 0.4295, 0.7999, 0.2728], ["O", 0.2907, 0.1011, 0.0485], ["O", 0.7499, 0.8457, 0.4091], ["O", 0.6916, 0.1932, 0.4459], ["Mg", 0.6987, 0.3069, 0.7943], ["O", 0.6008, 0.3788, 0.9187], ["O", 0.8577, 0.2573, 0.3518], ["O", 0.2251, 0.3999, 0.312], ["B", 0.2872, 0.2207, 0.0223], ["O", 0.6113, 0.854, 0.8827], ["O", 0.4453, 0.5013, 0.2006], ["B", 0.1104, 0.426, 0.352], ["Mg", 0.5696, 0.016, 0.9453], ["Mg", 0.2217, 0.78, 0.9284], ["O", 0.983, 0.8007, 0.5295], ["O", 0.341, 0.2918, 0.0996], ["Mg", 0.5617, 0.1072, 0.7202], ["Mg", 0.0636, 0.2619, 0.8984], ["O", 0.4695, 0.6097, 0.6662], ["O", 0.0226, 0.2539, 0.0647], ["O", 0.2397, 0.2568, 0.9194]]}, "structure_after_r2scan": {"lattice_angstrom": [[11.744, -0.123, -0.124], [-0.123, 11.153, -0.158], [-0.124, -0.158, 11.349]], "sites_fractional": [["Mg", 0.5631, 0.8021, 0.1396], ["O", 0.1933, 0.1848, 0.4965], ["Mg", 0.9211, 0.4341, 0.4573], ["Mg", 0.9538, 0.7193, 0.9711], ["O", 0.3157, 0.4251, 0.4948], ["O", 0.6408, 0.6723, 0.5646], ["B", 0.9465, 0.6786, 0.539], ["O", 0.7845, 0.3517, 0.1187], ["O", 0.9967, 0.8905, 0.293], ["O", 0.7265, 0.8967, 0.2166], ["Mg", 0.2825, 0.456, 0.1448], ["Mg", 0.5591, 0.4979, 0.7801], ["B", 0.7525, 0.6503, 0.0785], ["O", 0.1844, 0.018, 0.63], ["O", 0.092, 0.7721, 0.8245], ["O", 0.4738, 0.6749, 0.032], ["Mg", 0.6701, 0.8591, 0.5515], ["B", 0.6482, 0.7488, 0.91], ["O", 0.7247, 0.4567, 0.713], ["O", 0.4394, 0.0699, 0.2478], ["Mg", 0.0849, 0.8605, 0.6788], ["Mg", 0.2899, 0.1251, 0.7803], ["Mg", 0.7577, 0.6582, 0.7118], ["O", 0.5561, 0.4857, 0.3789], ["Mg", 0.3539, 0.1433, 0.4403], ["Mg", 0.7204, 0.6151, 0.4209], ["B", 0.8565, 0.8524, 0.759], ["O", 0.1947, 0.9242, 0.2819], ["O", 0.5465, 0.1456, 0.0877], ["O", 0.4172, 0.526, 0.8928], ["Mg", 0.5354, 0.4962, 0.0239], ["Mg", 0.3076, 0.6573, 0.6915], ["O", 0.6927, 0.5422, 0.0931], ["O", 0.0882, 0.9998, 0.4483], ["Mg", 0.4253, 0.8401, 0.4463], ["O", 0.3158, 0.2988, 0.7167], ["O", 0.3348, 0.9708, 0.5016], ["O", 0.9321, 0.9526, 0.7666], ["O", 0.914, 0.1201, 0.1456], ["Mg", 0.0345, 0.9498, 0.9051], ["O", 0.753, 0.4579, 0.5027], ["O", 0.0552, 0.3213, 0.7232], ["O", 0.0196, 0.554, 0.9261], ["O", 0.498, 0.379, 0.6578], ["O", 0.8766, 0.27, 0.8005], ["Mg", 0.0519, 0.6003, 0.7619], ["B", 0.9397, 0.3162, 0.7127], ["Mg", 0.8449, 0.0985, 0.8335], ["O", 0.9822, 0.1125, 0.9428], ["O", 0.6453, 0.7134, 0.2824], ["Mg", 0.9222, 0.5973, 0.2614], ["B", 0.4174, 0.6458, 0.9303], ["B", 0.499, 0.0507, 0.1443], ["O", 0.0869, 0.4259, 0.4663], ["B", 0.0976, 0.9413, 0.3395], ["B", 0.2672, 0.9307, 0.5876], ["Mg", 0.4859, 0.6491, 0.3122], ["O", 0.3593, 0.7289, 0.8602], ["O", 0.6434, 0.6475, 0.8422], ["Mg", 0.4675, 0.4962, 0.533], ["O", 0.857, 0.7611, 0.8366], ["Mg", 0.9123, 0.9155, 0.4509], ["O", 0.6721, 0.1694, 0.6571], ["O", 0.7006, 0.136, 0.9029], ["O", 0.0187, 0.4572, 0.2725], ["B", 0.8243, 0.1802, 0.423], ["B", 0.7528, 0.458, 0.1626], ["O", 0.4293, 0.1864, 0.5891], ["O", 0.883, 0.3615, 0.615], ["O", 0.9808, 0.8798, 0.0459], ["B", 0.3015, 0.3779, 0.3859], ["B", 0.6687, 0.1286, 0.5429], ["O", 0.7788, 0.4953, 0.2764], ["B", 0.5204, 0.6974, 0.5854], ["B", 0.4156, 0.292, 0.6527], ["O", 0.2, 0.0021, 0.8781], ["O", 0.577, 0.345, 0.2246], ["O", 0.4475, 0.6715, 0.4762], ["O", 0.6967, 0.7435, 0.0267], ["O", 0.2001, 0.529, 0.7217], ["O", 0.9099, 0.6244, 0.4316], ["Mg", 0.1836, 0.3773, 0.6068], ["Mg", 0.3437, 0.9229, 0.2006], ["O", 0.8631, 0.6604, 0.1133], ["Mg", 0.6635, 0.2568, 0.0276], ["O", 0.4904, 0.9447, 0.0824], ["B", 0.2419, 0.0053, 0.99], ["B", 0.9742, 0.1641, 0.0549], ["O", 0.4417, 0.026, 0.8002], ["Mg", 0.104, 0.8391, 0.1496], ["Mg", 0.466, 0.8474, 0.7806], ["Mg", 0.9263, 0.2994, 0.2061], ["O", 0.2025, 0.496, 0.0006], ["B", 0.5226, 0.4415, 0.2694], ["O", 0.5099, 0.8298, 0.612], ["O", 0.6144, 0.0211, 0.5183], ["B", 0.7792, 0.4263, 0.6146], ["B", 0.7146, 0.8174, 0.3031], ["O", 0.2413, 0.9015, 0.0537], ["B", 0.1533, 0.0785, 0.5204], ["Mg", 0.8793, 0.9498, 0.1646], ["B", 0.1129, 0.5714, 0.9993], ["O", 0.7818, 0.8433, 0.6682], ["O", 0.2576, 0.8216, 0.6346], ["O", 0.3627, 0.2871, 0.3405], ["O", 0.9277, 0.6149, 0.6395], ["Mg", 0.4401, 0.2383, 0.1963], ["Mg", 0.2766, 0.4261, 0.8468], ["O", 0.8719, 0.0811, 0.4557], ["Mg", 0.6959, 0.3554, 0.3664], ["O", 0.1236, 0.6809, 0.0642], ["O", 0.4331, 0.8053, 0.2753], ["O", 0.2827, 0.1079, 0.0485], ["O", 0.7674, 0.8243, 0.4123], ["O", 0.7066, 0.2007, 0.451], ["Mg", 0.6955, 0.2883, 0.7932], ["O", 0.602, 0.3745, 0.9159], ["O", 0.8653, 0.2793, 0.3645], ["O", 0.2181, 0.4287, 0.3062], ["B", 0.277, 0.2269, 0.0116], ["O", 0.6041, 0.856, 0.8811], ["O", 0.445, 0.5041, 0.2018], ["B", 0.1067, 0.4389, 0.3514], ["Mg", 0.5687, 0.0264, 0.9347], ["Mg", 0.2178, 0.7732, 0.9337], ["O", 0.996, 0.7912, 0.544], ["O", 0.3373, 0.3077, 0.0798], ["Mg", 0.5234, 0.0664, 0.6589], ["Mg", 0.0501, 0.2804, 0.8978], ["O", 0.4697, 0.6202, 0.6718], ["O", 0.0248, 0.2763, 0.0689], ["O", 0.2225, 0.2531, 0.9089]]}, "run_times": ["r²SCAN and HSE06 on the channel's crystal in our DFT code (4 atoms): 11 s on 16 vCPUs (Intel Xeon).", "melt, quench and vibrations of the glass with PET-MAD, 6 runs (132 atoms): 3,853 to 4,611 s each on 4 vCPUs (AMD EPYC).", "r²SCAN relaxation of the glass in our DFT code, 6 runs (132 atoms): 146 to 517 s each on 16 vCPUs (AMD EPYC, Intel Xeon).", "levels of the glass in our DFT code, once with HSE06 and twice with dielectric-dependent PBE0, 6 runs (132 atoms): 343 to 592 s each on 16 vCPUs (Intel Xeon).", "melt and quench of the insulator on the channel with PET-MAD, 10 runs (320 atoms): 1,095 to 2,687 s each on 16 vCPUs (AMD EPYC, Intel Xeon).", "r²SCAN relaxation of the stack in our DFT code, 10 runs (410 atoms): 378 to 1,210 s each on 16 vCPUs (AMD EPYC, Intel Xeon)."]}